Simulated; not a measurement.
{"formula": "Ag2CuP2O7", "space_group": "C2/c", "property": "phonon spectrum", "method": {"name": "harmonic phonons by finite displacements in r²SCAN", "program": "The DFT code for the forces and phonopy 4.13 for the interpolation, with our own scripts for the force constants and sums", "known_error": "In our tests of r²SCAN on magnetic insulators, mostly with a U, the highest optical frequency at Γ, without any longitudinal shift, was typically 1% from the measured one and at worst 35% (17 crystals), and the entropy, which lacks the spins' part, up to 22% too low (4)."}, "notes": ["The force constants are from frozen waves at 6 distinct wavevectors, on a superlattice that is at least 10 Å across.", "The LO–TO splitting is from Born charges and ε∞ found by perturbation theory with PBEsol+U, on the crystal as relaxed in PBEsol+U, with a U of 7 eV on Cu, so the longitudinal modes and the highest frequency are less sure than the rest.", "The optical frequencies at Γ are without the shift of the longitudinal modes.", "The sums over the modes are given whether or not the crystal survives to each temperature, and leave out anharmonicity, thermal expansion and the spins' part.", "An instability between the calculated wavevectors could be missed, as could a weak one to a uniform strain.", "The Debye temperature is that of a Debye spectrum with the same mean frequency, and can lie far from the usual one, which rests on the sound waves.", "Wavevectors q are in the reciprocal axes of the conventional cell.", "The remaining notes are on the crystal's structure and ground state.", "r²SCAN can choose the wrong magnetic order, or give one to a crystal that really has none."], "caution": "Some of these results are doubtful; see the notes after them.", "structure": {"cell": {"a": 16.031, "b": 5.438, "c": 8.487, "beta": 119.45}, "sites": [["Ag", "8f", 0.2355, 0.1574, 0.2857], ["Cu", "4a", 0, 0, 0], ["P", "8f", 0.1007, 0.3428, 0.8455], ["O", "4e", 0, 0.5091, 0.25], ["O", "8f", 0.1005, 0.1898, -0.0027], ["O", "8f", 0.1014, 0.1821, 0.6976], ["O", "8f", 0.1802, 0.4711, 0.4181]], "relaxed_in": "r²SCAN", "starting_structure": "a calculated one from the Materials Project"}, "values": {"has_imaginary_modes": null, "highest_frequency_cm-1": 1179, "optical_frequencies_at_gamma_cm-1": [23, 34, 52, 57, 61, 63, 69, 78, 81, 85, 89, 102, 107, 108, 114, 118, 129, 140, 157, 166, 177, 187, 198, 219, 228, 231, 231, 263, 270, 290, 295, 302, 315, 325, 336, 343, 370, 376, 411, 438, 443, 470, 473, 508, 509, 520, 534, 547, 573, 579, 587, 623, 628, 749, 755, 871, 878, 965, 982, 1010, 1017, 1019, 1030, 1058, 1112, 1121, 1134, 1137, 1157], "highest_longitudinal_frequency_at_gamma_cm-1": 1167, "frequencies_at_zone_boundary_cm-1": {"q = (0, 0, 1/2)": [11, 11, 44, 44, 51, 51, 65, 65, 75, 75, 86, 86, 90, 90, 105, 105, 119, 119, 125, 125, 132, 132, 165, 165, 189, 189, 223, 223, 233, 233, 269, 269, 293, 293, 302, 302, 334, 334, 369, 369, 393, 393, 439, 439, 473, 473, 509, 509, 529, 529, 564, 564, 589, 589, 624, 624, 751, 751, 878, 878, 973, 973, 1019, 1019, 1039, 1039, 1092, 1092, 1139, 1139, 1150, 1150], "q = (1, 0, 1/2)": [24, 24, 45, 45, 53, 53, 63, 63, 72, 72, 76, 76, 81, 81, 96, 96, 113, 113, 129, 129, 154, 154, 165, 165, 198, 198, 226, 226, 237, 237, 269, 269, 295, 295, 305, 305, 316, 316, 366, 366, 395, 395, 439, 439, 472, 472, 510, 510, 530, 530, 570, 570, 582, 582, 626, 626, 751, 751, 879, 879, 973, 973, 1018, 1018, 1039, 1039, 1091, 1091, 1135, 1135, 1153, 1153], "q = (1, 0, 0)": [27, 38, 38, 47, 52, 55, 59, 62, 63, 75, 78, 82, 82, 103, 112, 113, 114, 119, 122, 130, 136, 143, 147, 164, 187, 192, 208, 228, 230, 232, 264, 277, 288, 299, 309, 315, 317, 338, 343, 377, 378, 412, 435, 446, 469, 476, 507, 508, 526, 529, 564, 572, 591, 592, 625, 626, 751, 753, 865, 909, 963, 985, 1011, 1017, 1019, 1031, 1050, 1121, 1126, 1148, 1152, 1160], "q = (1/2, 1/2, 1/2)": [30, 38, 43, 47, 55, 58, 63, 63, 68, 68, 76, 87, 94, 95, 100, 103, 114, 118, 120, 122, 137, 156, 160, 164, 200, 201, 209, 226, 227, 233, 261, 264, 288, 290, 309, 312, 319, 323, 362, 367, 392, 392, 441, 441, 475, 475, 509, 511, 533, 540, 559, 559, 575, 579, 624, 626, 754, 756, 870, 876, 971, 972, 1009, 1010, 1035, 1037, 1079, 1080, 1121, 1146, 1151, 1177], "q = (1/2, 1/2, 0)": [30, 36, 43, 43, 55, 56, 64, 66, 74, 78, 81, 81, 95, 96, 97, 104, 112, 116, 121, 132, 137, 144, 166, 175, 182, 191, 220, 223, 231, 236, 262, 266, 284, 300, 304, 308, 317, 332, 343, 374, 382, 414, 435, 447, 473, 479, 505, 512, 530, 541, 555, 562, 564, 587, 625, 626, 754, 757, 872, 874, 964, 984, 1014, 1022, 1026, 1042, 1047, 1105, 1126, 1129, 1157, 1178]}, "dispersion_cm-1": {"(ζ, 0, 0)": {"ζ = 0": [0, 0, 0, 23, 34, 53, 57, 61, 63, 69, 78, 81, 85, 97, 102, 107, 108, 115, 118, 130, 140, 157, 175, 177, 187, 198, 219, 228, 231, 231, 263, 270, 290, 295, 302, 315, 325, 336, 343, 370, 376, 411, 438, 443, 470, 474, 508, 511, 520, 534, 565, 579, 583, 587, 623, 628, 749, 755, 871, 902, 965, 984, 1010, 1017, 1019, 1030, 1058, 1112, 1134, 1137, 1148, 1157], "ζ = 1/2*": [18, 23, 33, 35, 44, 57, 61, 64, 67, 69, 76, 82, 89, 91, 103, 108, 112, 116, 118, 127, 143, 151, 162, 171, 187, 198, 213, 220, 233, 234, 263, 274, 288, 300, 302, 315, 321, 336, 344, 375, 377, 411, 437, 444, 470, 475, 507, 510, 524, 529, 566, 575, 586, 590, 625, 627, 750, 754, 868, 905, 964, 984, 1010, 1017, 1019, 1030, 1054, 1119, 1125, 1145, 1150, 1158], "ζ = 1": [27, 38, 38, 47, 52, 55, 59, 62, 63, 75, 78, 82, 82, 103, 112, 113, 114, 119, 122, 130, 136, 143, 147, 164, 187, 192, 208, 228, 230, 232, 264, 277, 288, 299, 309, 315, 317, 338, 343, 377, 378, 412, 435, 446, 469, 476, 507, 508, 526, 529, 564, 572, 591, 592, 625, 626, 751, 753, 865, 909, 963, 985, 1011, 1017, 1019, 1031, 1050, 1121, 1126, 1148, 1152, 1160]}, "(0, ζ, 0)": {"ζ = 0": [0, 0, 0, 34, 37, 52, 57, 62, 63, 69, 81, 84, 85, 89, 104, 107, 108, 114, 118, 129, 143, 157, 166, 177, 187, 198, 219, 228, 231, 232, 270, 270, 290, 295, 302, 315, 326, 336, 343, 376, 378, 411, 438, 443, 470, 473, 508, 509, 520, 534, 547, 573, 579, 587, 624, 628, 753, 755, 871, 878, 965, 982, 1017, 1019, 1028, 1030, 1058, 1112, 1121, 1134, 1157, 1167], "ζ = 1/2*": [25, 35, 35, 48, 49, 57, 61, 70, 74, 77, 82, 87, 89, 95, 98, 106, 111, 115, 116, 132, 143, 156, 156, 176, 182, 191, 216, 226, 230, 239, 260, 268, 282, 300, 304, 310, 317, 333, 343, 374, 383, 414, 435, 447, 473, 479, 504, 512, 528, 541, 557, 562, 564, 587, 624, 626, 753, 758, 870, 876, 964, 984, 1013, 1022, 1026, 1042, 1047, 1105, 1121, 1139, 1151, 1179], "ζ = 1": [27, 38, 38, 47, 52, 55, 59, 62, 63, 75, 78, 82, 82, 103, 112, 113, 114, 119, 122, 130, 136, 143, 147, 164, 187, 192, 208, 228, 230, 232, 264, 277, 288, 299, 309, 315, 317, 338, 343, 377, 378, 412, 435, 446, 469, 476, 507, 508, 526, 529, 564, 572, 591, 592, 625, 626, 751, 753, 865, 909, 963, 985, 1011, 1017, 1019, 1031, 1050, 1121, 1126, 1148, 1152, 1160]}, "(0, 0, ζ)": {"ζ = 0": [0, 0, 0, 23, 34, 52, 57, 61, 63, 69, 78, 81, 85, 89, 102, 107, 108, 114, 118, 130, 140, 157, 168, 177, 189, 198, 219, 231, 231, 234, 263, 270, 290, 295, 304, 323, 325, 343, 344, 370, 376, 411, 438, 443, 470, 473, 508, 511, 520, 534, 549, 579, 586, 587, 623, 628, 749, 755, 871, 883, 965, 982, 1010, 1017, 1030, 1058, 1070, 1112, 1134, 1137, 1138, 1157], "ζ = 1/4*": [6, 12, 39, 39, 47, 53, 55, 62, 66, 69, 75, 84, 87, 93, 101, 105, 116, 117, 119, 125, 148, 149, 153, 175, 188, 197, 217, 221, 236, 237, 264, 274, 291, 300, 301, 304, 326, 342, 358, 372, 381, 406, 438, 441, 472, 474, 508, 510, 522, 533, 555, 573, 587, 590, 623, 627, 750, 754, 873, 882, 967, 979, 1012, 1024, 1026, 1053, 1078, 1105, 1136, 1139, 1143, 1155], "ζ = 1/2": [11, 11, 44, 44, 51, 51, 65, 65, 75, 75, 86, 86, 90, 90, 105, 105, 119, 119, 125, 125, 132, 132, 165, 165, 189, 189, 223, 223, 233, 233, 269, 269, 293, 293, 302, 302, 334, 334, 369, 369, 393, 393, 439, 439, 473, 473, 509, 509, 529, 529, 564, 564, 589, 589, 624, 624, 751, 751, 878, 878, 973, 973, 1019, 1019, 1039, 1039, 1092, 1092, 1139, 1139, 1150, 1150]}}, "density_of_states": {"bin_width_cm-1": 100, "percent_of_modes": [20, 16, 11, 10, 7, 11, 3, 3, 3, 3, 7, 6]}, "mean_frequency_cm-1": 429, "mean_frequency_by_element_cm-1": {"Ag": 88, "Cu": 208, "P": 623, "O": 502}, "debye_temperature_of_the_mean_frequency_K": 822, "widest_gap_cm-1": 121, "branch_groups": [{"branches": 30, "range_cm-1": [0, 241], "kinetic_energy_percent": {"Ag": 39, "O": 38, "Cu": 14}}, {"branches": 12, "range_cm-1": [260, 414], "kinetic_energy_percent": {"O": 75, "Cu": 13, "P": 11}}, {"branches": 2, "range_cm-1": [434, 448], "kinetic_energy_percent": {"O": 81, "P": 17}}, {"branches": 2, "range_cm-1": [469, 479], "kinetic_energy_percent": {"O": 65, "P": 35}}, {"branches": 2, "range_cm-1": [504, 512], "kinetic_energy_percent": {"O": 89}}, {"branches": 6, "range_cm-1": [520, 592], "kinetic_energy_percent": {"O": 73, "P": 23}}, {"branches": 2, "range_cm-1": [623, 628], "kinetic_energy_percent": {"O": 84, "P": 15}}, {"branches": 2, "range_cm-1": [749, 758], "kinetic_energy_percent": {"O": 56, "P": 44}}, {"branches": 2, "range_cm-1": [865, 909], "kinetic_energy_percent": {"O": 79, "P": 21}}, {"branches": 2, "range_cm-1": [963, 985], "kinetic_energy_percent": {"O": 97}}, {"branches": 10, "range_cm-1": [1009, 1179], "kinetic_energy_percent": {"O": 63, "P": 37}}], "zero_point_energy_meV_per_atom": 79.7, "vibrational_free_energy_meV_per_atom": {"50 K": 79, "100 K": 76, "200 K": 63, "298 K": 43, "600 K": -52, "1000 K": -230}, "vibrational_entropy_J_per_K_mol_atoms": {"50 K": 3.5, "100 K": 8.4, "200 K": 16.5, "298 K": 22.8, "600 K": 36.7, "1000 K": 48.5}, "isochoric_heat_capacity_J_per_K_mol_atoms": {"50 K": 5.2, "100 K": 9.2, "200 K": 14.3, "298 K": 17.4, "600 K": 22.0, "1000 K": 23.7}, "isochoric_specific_heat_at_298_K_J_per_g_K": 0.462, "mean_on_site_force_constant_N_per_m": {"Ag": 66, "Cu": 229, "P": 964, "O": 345}, "rms_displacement_along_one_axis_at_298_K_Å": null, "rms_displacement_along_one_axis_at_0_K_Å": null, "rms_displacement_by_axis_at_298_K_Å": null}, "ground_state": {"method": "r²SCAN", "program": "dft", "energy_above_hull_meV_per_atom": 0, "magnetic_order": "antiferromagnetic"}, "notes_on_the_results": {"notes": ["No mode is imaginary at the wavevectors that were calculated. Between them the interpolation dips to 7i cm⁻¹ in a few modes, which is probably its own error. Calculated directly at q = (0, 1/4, 0), where it gave 6i, the lowest mode is 25 cm⁻¹.", "The zone's boundary is listed only where a wave doubles the cell. The softest mode there has 76% of its kinetic energy on Ag and 13% on O. Ag moves furthest.", "The displacements are unsettled and may be far off, and the sums at 50 to 200 K are less sure than the rest, since they rest on the longest waves, which the interpolation makes too soft.", "A mode at Γ or on the zone's boundary is too soft, beside the calculation's noise, to be sure of its frequency or that it's real.", "The forces are those of its calculated antiferromagnetic order at 0 K.", "The dispersion's lines are in the reciprocal axes of the conventional cell, and run from Γ up to the wave that doubles the primitive cell. A point with * is interpolated, which is least sure for the lowest branches, and can make a real mode imaginary. At ζ = 0 the longitudinal modes have their shift for that direction. Here the interpolation may well make the lowest modes too soft.", "The remaining notes are on the crystal's structure and ground state.", "Without a U, the gap in r²SCAN of a compound with moments on an open d shell can be several times too narrow."]}, "run_times": {"this_property": ["r²SCAN single point, 194 runs (spin-polarised): from 32 s (24 atoms, 80 k-points) to 8.6 min (192 atoms, 12 k-points) on 16 vCPUs (AMD EPYC), summing to 5.8 h.", "PBEsol+U single point, 4 runs (24 atoms, spin-polarised): from 11 s (36 k-points) to 46 s (192 k-points) on 16 vCPUs, summing to 1.7 min.", "PBEsol+U single point, 2 runs (24 atoms, 24 k-points, spin-polarised, light settings): 15 to 16 s each on 4 vCPUs (AMD EPYC).", "PBEsol+U search for the lowest filling of the orbitals, 2 runs (24 atoms, 10 k-points, spin-polarised, light settings): 18 to 21 s each on 4 vCPUs (AMD EPYC).", "PBEsol+U relaxation, 2 runs (24 atoms, spin-polarised): 17 s (72 k-points, 2 steps) and 36 s (36 k-points, 11 steps) on 16 vCPUs (AMD EPYC).", "PBEsol+U single point with band energies, 3 runs (24 atoms, 120 k-points, spin-polarised): from 27 s (bands at 30 k-points) to 64 s (bands at 199 k-points) on 16 vCPUs (AMD EPYC), summing to 2.1 min.", "PBEsol+U DFPT permittivity and Born charges with their ground state (24 atoms, 72 k-points, further k-points of its own for the field's response, spin-polarised): 2.7 min on 16 vCPUs (AMD EPYC).", "phonopy, phonon spectrum and thermal properties from given force constants (24 atoms): 12 s on 4 vCPUs (AMD EPYC).", "phonopy, phonon density of states from given force constants (24 atoms): 5 s on 4 vCPUs (AMD EPYC).", "phonopy, phonon dispersion from given force constants (24 atoms): 1 s on 4 vCPUs (AMD EPYC).", "Together these used 95 vCPU-hours."]}}